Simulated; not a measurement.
{"material": "amorphous SiO₂/largely crystalline HfO₂ with an oxide layer of 75% Sr and 25% Eu", "family": "dipole layers between amorphous silica and largely crystalline hafnia", "design": {"dopant": "Eu", "codopant": "Sr", "share": 75}, "added_cations_1e14_per_cm2": {"Eu": 1.81, "Sr": 5.44}, "method": "Learned potentials made this structure. NEP89 quenched the two films, and PET-MAD relaxed them, and then, with every mass set to 25 u, melted the middle of the stack at 5000 K, held it at 3200 K for 4.5 ps, cooled it to 1400 K in 9 ps and then to 100 K, and relaxed it. r²SCAN in VASP at 420 eV (PAW, Γ point, dipole correction) then relaxed it for up to 12 steps, towards 0.12 eV/Å. Atoms tagged 0 stayed where the potentials put them, and those tagged 2 moved as one body. A threshold shift is the vacuum step of a blank, which is the same stack with a layer of HfO₂, less this stack's. The learned potential is poor for open 4f shells, so it melted Y in place of Eu, and only the DFT relaxation tells the two apart. There Eu is trivalent, with its 4f electrons held in the core, so their levels are left out of the gap. Our DFT code has no PAW file of Eu, Gd or Yb with 4f in the core, so VASP calculated these cells. The undoped ones are our DFT code's.", "check_against_measurements": "This method missed its check: for six elements, differences between mean shifts were 0.32 V off, where 0.25 was allowed and predicting no change gives 0.44. That supports a large change's direction, and not its size. The other quantities are unchecked. No measured shift was compared for Eu. Measured with Sr alone, in other stacks: the most negative of five caps of unknown dose (Kirsch et al., Applied Physics Letters, 2008), whose shifts were 0.25 to 0.6 V in size (Sivasubramani et al., VLSI Symposium 2007).", "limits": "There is no silicon channel, gate metal or fixed charge, and the layer was put at the interface by hand. The potentials have no explicit long-range electrostatics. PET-MAD's energies favour large dipoles more than r²SCAN's do, so it probably exaggerates differences between layers. The slab's free faces can set its gap. The melt's height is fixed by an assumed volume for each oxide, which the added thickness mostly repeats.", "note": "This is one small glass. Its step scatters from glass to glass by 0.6 to 1.2 V, depending on the layer, so only the mean of many is a prediction. A state's shares are of its weight inside VASP's PAW spheres, and another division would give other shares.", "zero_of_the_shifts": "The blank only adds HfO₂ to HfO₂, which should shift nothing, yet its vacuum step lies 0.26 ± 0.05 V from that of the stack with no layer, for an unknown cause. So the zero of these shifts is unsure by about that much, and those from the blank were mostly more negative than the measured ones.", "threshold_shift_of_all_cells_V": {"mean": -1.008, "standard_error": 0.083, "cells": 128, "mean_from_the_stack_with_no_layer": -0.743}, "r2SCAN": {"vacuum_step_hafnia_less_silica_eV": -0.787, "slab_gap_eV": 4.085, "highest_filled_state_shares": {"O": 0.97, "Si": 0.01, "Hf": 0.0, "Sr": 0.0, "Eu": 0.01}, "lowest_empty_state_shares": {"O": 0.15, "Si": 0.0, "Hf": 0.85, "Sr": 0.0, "Eu": 0.0}, "threshold_shift_V": -0.853, "largest_force_left_eV_per_angstrom": 0.892, "dopants": {"Eu": {"effective_coordination_number": 4.65, "oxygen_bond_angstrom": 2.252, "share_of_its_oxygens_on_Si": 0.9, "share_of_its_oxygens_on_Hf": 0.1}, "Sr": {"effective_coordination_number": 6.04, "oxygen_bond_angstrom": 2.557, "share_of_its_oxygens_on_Si": 0.68, "share_of_its_oxygens_on_Hf": 0.39}}, "Si_O_Si_bridges": 41, "oxygens_on_one_Si": 15, "O_O_bonds": 0}, "HSE06_on_that_structure": {"slab_gap_eV": 5.273}, "structure_from_the_learned_potentials": {"cell_angstrom": [10.5, 10.5, 29.0], "elements": "O O Si O Si O Si O O O O Si O Si O O Si O O O O O O Si O O O O Si O O O Si Si Si O O Si O O Si O Si O O Si Si O O Si O Si Si O Si Si O O O O O O O O O O O Si O O Si Si O O Hf Hf O O O Hf Hf O O O O Hf Hf O Hf O Hf Hf O O O O O O O Hf Hf O O O O O O O O O Hf Hf O O O Hf Hf O O Hf O Hf O O O O Hf O Hf Hf O Hf Hf O O O O O Hf O Hf O O O O Sr O Sr O O Sr O O Sr Sr Eu O O Eu O Sr", "tags": "00001100111011010101000000110000100001011011001110101111010001100100101011122122111212212221211121221111211112211212122221222111222112221212122111111111111111111", "positions_angstrom": [[2.664, 7.051, 7.429], [5.564, 3.476, 7.901], [6.219, 0.589, 6.93], [2.446, 10.055, 8.84], [3.656, 5.073, 16.47], [7.72, 10.113, 10.426], [6.163, 3.412, 6.4], [1.375, 8.033, 5.396], [9.565, 10.03, 12.992], [6.751, 6.85, 10.04], [1.794, 9.806, 12.678], [8.824, 4.387, 7.218], [9.3, 6.973, 9.858], [5.441, 2.672, 11.44], [7.292, 1.156, 8.043], [0.378, 5.576, 11.382], [5.41, 6.345, 5.907], [4.117, 6.858, 9.88], [6.736, 7.254, 5.597], [9.059, 1.759, 10.116], [0.376, 8.959, 7.648], [8.032, 5.595, 7.898], [9.531, 3.603, 8.458], [0.558, 3.048, 8.48], [3.46, 4.846, 8.479], [6.916, 9.828, 6.196], [2.777, 4.183, 17.574], [6.205, 3.514, 12.582], [0.179, 8.973, 6.049], [4.008, 6.889, 5.212], [3.392, 2.081, 8.501], [5.607, 4.732, 5.583], [10.276, 2.317, 10.998], [7.649, 8.38, 6.388], [3.836, 6.4, 8.356], [9.908, 4.815, 6.078], [5.872, 1.86, 5.934], [0.324, 9.902, 11.935], [5.21, 6.528, 7.505], [1.352, 7.619, 9.684], [9.96, 4.937, 12.618], [7.77, 8.082, 7.998], [5.37, 7.444, 10.735], [0.094, 8.075, 11.93], [9.162, 8.438, 5.75], [3.307, 0.58, 7.878], [7.96, 6.823, 8.949], [0.281, 9.884, 10.238], [9.702, 3.371, 12.113], [0.934, 4.253, 5.972], [0.51, 1.199, 11.875], [4.21, 3.451, 8.764], [7.647, 1.005, 9.684], [5.668, 7.029, 12.343], [1.106, 9.141, 9.074], [5.643, 8.093, 13.754], [0.987, 2.714, 5.35], [4.536, 3.495, 10.366], [1.383, 4.032, 7.501], [1.86, 5.415, 5.339], [4.829, 0.07, 7.626], [0.932, 2.961, 10.03], [4.64, 1.511, 12.247], [2.594, 0.757, 6.423], [7.766, 3.491, 6.418], [0.375, 4.806, 13.95], [0.278, 0.039, 5.543], [2.464, 6.873, 5.809], [5.13, 9.007, 10.781], [0.528, 1.597, 7.732], [0.228, 7.031, 10.706], [1.073, 1.298, 6.202], [6.137, 7.07, 14.894], [4.608, 4.335, 15.434], [9.244, 5.332, 19.539], [2.436, 8.726, 23.367], [0.965, 8.729, 21.973], [2.188, 1.539, 18.395], [8.936, 8.737, 21.766], [2.437, 1.724, 23.366], [8.998, 8.937, 19.547], [4.8, 8.559, 18.164], [0.414, 3.303, 16.187], [1.29, 10.477, 23.787], [7.791, 2.502, 18.122], [2.436, 5.222, 23.364], [10.353, 3.475, 22.251], [4.846, 3.499, 20.12], [7.69, 5.227, 23.351], [3.734, 6.974, 23.737], [5.099, 6.976, 22.261], [3.759, 1.819, 19.655], [3.733, 10.475, 23.742], [10.002, 3.444, 20.025], [10.401, 5.056, 17.908], [4.978, 1.447, 18.16], [8.936, 1.726, 21.769], [7.377, 8.342, 18.472], [0.968, 5.224, 21.968], [5.097, 10.476, 22.264], [3.521, 5.079, 19.611], [6.742, 9.27, 13.546], [4.579, 10.419, 20.152], [2.479, 6.725, 19.685], [3.682, 8.73, 21.781], [8.861, 1.341, 15.156], [9.881, 7.119, 20.068], [7.481, 5.523, 18.823], [7.584, 0.076, 19.66], [6.212, 8.727, 21.968], [5.1, 3.475, 22.26], [1.064, 3.257, 18.344], [2.239, 3.573, 19.966], [6.214, 1.724, 21.974], [10.176, 1.702, 18.032], [10.355, 6.976, 22.25], [3.455, 8.46, 19.69], [8.987, 6.979, 23.719], [6.544, 10.474, 23.786], [7.689, 8.727, 23.352], [8.94, 5.228, 21.766], [6.066, 6.857, 18.454], [1.289, 3.476, 23.788], [8.985, 10.479, 23.729], [3.686, 1.723, 21.78], [2.033, 9.326, 18.802], [0.907, 10.485, 17.75], [9.761, 9.336, 17.78], [7.691, 1.725, 23.357], [10.351, 10.479, 22.254], [3.734, 3.472, 23.736], [6.032, 10.211, 18.334], [8.84, 1.653, 19.607], [6.214, 5.227, 21.966], [6.545, 3.48, 23.782], [1.292, 6.973, 23.782], [5.056, 6.809, 20.138], [8.984, 3.478, 23.722], [0.545, 5.481, 15.84], [3.686, 5.222, 21.78], [8.948, 2.751, 16.453], [0.968, 1.727, 21.972], [6.546, 6.978, 23.78], [10.16, 0.064, 20.122], [8.571, 5.704, 12.882], [0.691, 1.558, 14.274], [4.572, 5.746, 17.682], [5.8, 2.333, 16.212], [7.708, 3.972, 15.536], [6.564, 1.921, 10.519], [8.519, 9.222, 15.6], [4.161, 8.731, 13.767], [10.304, 7.189, 15.532], [1.882, 8.344, 14.678], [7.642, 1.003, 12.846], [3.842, 10.08, 12.048], [1.285, 10.353, 15.867], [6.644, 0.002, 16.56], [6.682, 5.103, 13.987], [2.495, 6.045, 15.824], [8.146, 8.232, 11.866]]}, "structure_after_r2SCAN": {"cell_angstrom": [10.5, 10.5, 29.0], "elements": "O O Si O Si O Si O O O O Si O Si O O Si O O O O O O Si O O O O Si O O O Si Si Si O O Si O O Si O Si O O Si Si O O Si O Si Si O Si Si O O O O O O O O O O O Si O O Si Si O O Hf Hf O O O Hf Hf O O O O Hf Hf O Hf O Hf Hf O O O O O O O Hf Hf O O O O O O O O O Hf Hf O O O Hf Hf O O Hf O Hf O O O O Hf O Hf Hf O Hf Hf O O O O O Hf O Hf O O O O Sr O Sr O O Sr O O Sr Sr Eu O O Eu O Sr", "tags": "00001100111011010101000000110000100001011011001110101111010001100100101011122122111212212221211121221111211112211212122221222111222112221212122111111111111111111", "positions_angstrom": [[2.664, 7.051, 7.429], [5.564, 3.476, 7.901], [6.219, 0.589, 6.93], [2.446, 10.055, 8.84], [3.61, 5.388, 15.946], [7.859, 10.124, 10.392], [6.163, 3.412, 6.4], [1.375, 8.033, 5.396], [9.611, 9.806, 12.986], [6.784, 6.8, 10.046], [1.791, 10.052, 12.359], [8.824, 4.387, 7.218], [9.335, 7.023, 9.801], [5.33, 2.595, 11.442], [7.292, 1.156, 8.043], [0.403, 5.538, 11.179], [5.41, 6.345, 5.907], [4.135, 6.82, 9.884], [6.736, 7.254, 5.597], [8.599, 2.044, 10.244], [0.376, 8.959, 7.648], [8.032, 5.595, 7.898], [9.531, 3.603, 8.458], [0.558, 3.048, 8.48], [3.46, 4.846, 8.479], [6.916, 9.828, 6.196], [2.546, 4.524, 16.89], [6.321, 3.377, 12.413], [0.179, 8.973, 6.049], [4.008, 6.889, 5.212], [3.392, 2.081, 8.501], [5.607, 4.732, 5.583], [10.018, 2.368, 10.949], [7.649, 8.38, 6.388], [3.836, 6.4, 8.356], [9.908, 4.815, 6.078], [5.872, 1.86, 5.934], [0.25, 9.911, 11.833], [5.21, 6.528, 7.505], [1.41, 7.634, 9.61], [10.038, 5.023, 12.508], [7.77, 8.082, 7.998], [5.4, 7.44, 10.688], [0.236, 8.049, 11.852], [9.162, 8.438, 5.75], [3.307, 0.58, 7.878], [7.977, 6.824, 8.94], [0.198, 9.89, 10.149], [9.73, 3.432, 12.145], [0.934, 4.253, 5.972], [0.023, 1.151, 11.82], [4.21, 3.451, 8.764], [7.473, 0.967, 9.709], [5.635, 7.068, 12.32], [1.103, 9.154, 9.053], [5.589, 8.207, 13.694], [0.987, 2.714, 5.35], [4.531, 3.487, 10.36], [1.383, 4.032, 7.501], [1.86, 5.415, 5.339], [4.829, 0.07, 7.626], [0.79, 2.85, 10.044], [4.397, 1.752, 12.46], [2.594, 0.757, 6.423], [7.766, 3.491, 6.418], [0.585, 4.98, 13.727], [0.278, 0.039, 5.543], [2.464, 6.873, 5.809], [5.212, 8.997, 10.63], [0.528, 1.597, 7.732], [0.284, 7.031, 10.608], [1.073, 1.298, 6.202], [6.1, 7.242, 14.905], [4.501, 4.606, 14.868], [9.182, 5.592, 19.065], [2.447, 9.003, 22.84], [0.977, 9.006, 21.446], [2.179, 1.909, 17.88], [8.948, 9.014, 21.239], [2.449, 2.001, 22.839], [9.0, 9.171, 19.024], [4.84, 8.932, 17.564], [0.042, 3.63, 15.888], [1.302, 10.754, 23.26], [7.781, 2.837, 17.889], [2.448, 5.499, 22.837], [10.365, 3.752, 21.724], [4.854, 3.763, 19.585], [7.702, 5.505, 22.824], [3.746, 7.252, 23.209], [5.111, 7.254, 21.734], [3.783, 2.096, 19.097], [3.745, 10.752, 23.215], [10.005, 3.705, 19.555], [10.546, 5.442, 17.649], [4.878, 1.701, 17.509], [8.948, 2.004, 21.242], [7.417, 8.679, 17.779], [0.98, 5.502, 21.441], [5.109, 10.753, 21.736], [3.552, 5.392, 19.104], [6.677, 9.359, 13.38], [4.72, 10.744, 19.624], [2.579, 7.076, 19.113], [3.694, 9.007, 21.254], [9.206, 1.284, 14.864], [9.832, 7.366, 19.59], [7.529, 5.957, 18.159], [7.61, 0.296, 19.13], [6.223, 9.005, 21.44], [5.112, 3.752, 21.733], [0.966, 3.532, 17.928], [2.275, 3.913, 19.416], [6.226, 2.002, 21.447], [10.155, 1.876, 17.622], [10.367, 7.254, 21.722], [3.577, 8.78, 19.17], [8.998, 7.257, 23.192], [6.555, 10.751, 23.258], [7.7, 9.005, 22.825], [8.951, 5.506, 21.239], [6.061, 7.202, 17.725], [1.301, 3.754, 23.26], [8.997, 10.756, 23.202], [3.698, 2.0, 21.253], [2.167, 9.837, 18.542], [0.989, 10.774, 17.341], [9.961, 9.48, 17.351], [7.703, 2.002, 22.83], [10.363, 10.756, 21.727], [3.746, 3.749, 23.209], [6.082, 10.586, 17.775], [8.849, 1.878, 19.198], [6.226, 5.505, 21.439], [6.556, 3.757, 23.255], [1.304, 7.251, 23.255], [5.174, 7.146, 19.538], [8.996, 3.755, 23.195], [0.65, 5.701, 15.627], [3.697, 5.5, 21.253], [8.743, 2.686, 16.088], [0.979, 2.005, 21.444], [6.557, 7.255, 23.253], [10.157, 0.27, 19.644], [8.639, 5.789, 12.753], [0.876, 1.964, 13.996], [4.553, 5.916, 17.198], [5.259, 2.282, 15.196], [7.384, 3.64, 15.042], [6.115, 1.496, 10.503], [8.558, 9.261, 15.374], [4.113, 8.859, 13.614], [10.234, 7.287, 15.272], [1.708, 8.58, 14.339], [7.86, 1.042, 12.874], [3.917, 10.233, 11.858], [1.586, 10.703, 15.519], [6.815, 0.519, 16.041], [6.606, 5.168, 13.728], [2.549, 6.47, 15.337], [8.164, 8.207, 11.836]]}, "run_times": ["melt and quench of 2 cells with the learned potential PET-MAD, 64 runs (161 atoms): 1,931 to 5,747 s each on 4 vCPUs (AMD EPYC, Intel Xeon).", "r²SCAN relaxation in VASP, 128 runs (161 atoms): 1,063 to 5,224 s each on 16 vCPUs (AMD EPYC, Intel Xeon).", "HSE06 single point in VASP, 4 runs (161 atoms): 1,303 to 2,457 s each on 16 vCPUs (AMD EPYC, Intel Xeon)."]}